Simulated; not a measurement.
{"formula": "K2CoWO2(PO4)2", "space_group": "P4_12_12", "property": "band gap", "method": {"name": "HSE06, without phonons or spin–orbit coupling, but for the values that name the coupling", "program": "dft", "known_error": "In our tests on 44 magnetic insulators of 3d metals, HSE06 missed the measured gap, mostly an edge of absorption, by 0.7 eV on average, and was usually too wide."}, "notes": ["Excitations within a partly filled d shell can absorb light far below this gap.", "That is with the moments along c, and is only an estimate, since a magnet's band edges may be other states in the two methods.", "The remaining notes are on the crystal's structure and ground state.", "r²SCAN+U can choose the wrong magnetic order, or give one to a crystal that really has none."], "caution": "The crystal's structure or ground state is in some doubt; see the notes after the results.", "values": {"band_gap_eV": 3.65, "gap_type": "indirect, but nearly direct", "valence_top_at": "R", "conduction_bottom_at": "Γ", "least_direct_gap_eV": 3.67, "least_direct_gap_at": "Γ", "band_gap_with_spin_orbit_eV": 3.53, "sizes_of_the_largest_moments_within_atomic_spheres_μB": {"Co": 2.63}}, "structure": {"cell": {"a": 9.219, "c": 10.757}, "sites": [["K", "8b", -0.0019, 0.2862, 0.2095], ["Co", "4a", 0.8635, 0.8635, 0], ["W", "4a", 0.3884, 0.3884, 0], ["P", "8b", 0.1708, 0.6763, 0.0038], ["O", "8b", 0.0021, 0.0446, 0.6312], ["O", "8b", 0.0085, 0.682, 0.9838], ["O", "8b", 0.0143, 0.2817, 0.7772], ["O", "8b", 0.2199, 0.7583, 0.1224], ["O", "8b", 0.2386, 0.2452, 0.6437]], "relaxed_in": "r²SCAN+U (U = 2.3 eV on Co and 3 eV on W)", "starting_structure": "a calculated one from the Materials Project"}, "ground_state": {"method": "r²SCAN+U", "program": "dft", "energy_above_hull_meV_per_atom": 0, "band_gap_eV": 2.98, "band_gap_with_spin_orbit_eV": 2.86, "magnetic_order": "antiferromagnetic", "kind_of_order_is_decided_in_this_method": false}, "notes_on_the_results": {"notes": ["The gap with spin–orbit coupling is HSE06's, less the 0.12 eV that the coupling takes from the gap in r²SCAN+U on this structure.", "The remaining notes are on the crystal's structure and ground state.", "The magnetic order is undecided, since the lowest states are too close to rank with confidence.", "The ground state's band edges weren't searched for again with spin–orbit coupling, so its gap with that may be too wide."]}, "run_times": {"this_property": ["HSE06 single point with band energies (64 atoms, 8 k-points, bands at 4 k-points, spin-polarised): 3.2 min on 32 vCPUs (AMD EPYC)."]}}